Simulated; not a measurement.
{"formula": "TaON", "space_group": "I4_1md", "property": "Raman spectrum", "method": {"name": "harmonic modes at Γ, from force constants, Born charges and Raman tensors by perturbation theory in r²SCAN, with Placzek's formula for a powder's areas at 532 nm and 300 K, off resonance", "program": "The DFT code, with our own scripts for the modes, their symmetries and their areas", "known_error": "In our tests on 40 insulators, half of 110 measured Raman lines were met within 1.4%, and nine in ten within 7%; the line of largest area was the one that is measured strongest in 8 of 10 crystals (whose spectra we took from memory), and no efficiency was set against a measured one."}, "notes": ["Strongest means of largest area. Widths aren't calculated, and a narrow line may stand taller.", "Only a few kinds of bond are examined in naming a mode's motion, so it may also stretch others.", "Stability away from Γ wasn't calculated.", "The values leave out spin–orbit coupling.", "The remaining notes are on the crystal's structure and ground state.", "The gap in r²SCAN is typically 20 to 30% too narrow, by our tests."], "caution": "Some of these results are doubtful; see the notes after them.", "values": {"lines_allowed_by_symmetry": 10, "strongest_line_cm-1": 696, "strongest_line_percent_of_area": 33, "strongest_line_efficiency_1e-9_per_cm_per_sr": 2200, "total_efficiency_1e-9_per_cm_per_sr": 6900, "lines": [{"frequency_cm-1": 99, "symmetry": "E", "area_percent_of_strongest": 75, "kinetic_energy_and_motion": "Ta 98%"}, {"frequency_cm-1": 188, "symmetry": "E", "area_percent_of_strongest": 40, "kinetic_energy_and_motion": "O 78%, N 20%"}, {"frequency_cm-1": 208, "symmetry": "B1", "area_percent_of_strongest": 6, "kinetic_energy_and_motion": "Ta 89%"}, {"frequency_cm-1": 237, "symmetry": "A1", "area_percent_of_strongest": 14, "kinetic_energy_and_motion": "O 87%; stretches Ta–O"}, {"frequency_cm-1": 299, "symmetry": "E", "area_percent_of_strongest": 15, "kinetic_energy_and_motion": "N 72%, O 17%"}, {"frequency_cm-1": 380, "symmetry": "B1", "area_percent_of_strongest": "<1", "kinetic_energy_and_motion": "O 90%; stretches Ta–O"}, {"frequency_cm-1": 512, "symmetry": "E", "area_percent_of_strongest": 35, "kinetic_energy_and_motion": "O 51%, N 46%; stretches Ta–O and Ta–N"}, {"frequency_cm-1": 696, "symmetry": "E", "area_percent_of_strongest": 100, "kinetic_energy_and_motion": "N 54%, O 45%; stretches Ta–N and Ta–O"}, {"frequency_cm-1": 707, "symmetry": "A1", "area_percent_of_strongest": 17, "kinetic_energy_and_motion": "N 91%; stretches Ta–N"}, {"frequency_cm-1": 793, "symmetry": "B1", "area_percent_of_strongest": 4, "kinetic_energy_and_motion": "N 99%; stretches Ta–N"}], "optical_modes_by_where_symmetry_allows_them": {"Raman": "3B1", "Raman and infrared": "2A1 + 5E"}, "mean_electronic_permittivity": 6.69}, "structure": {"cell": {"a": 3.907, "c": 10.279}, "sites": [["Ta", "4a", 0, 0, 0], ["O", "4a", 0, 0, 0.2279], ["N", "4a", 0, 0, 0.8112]], "relaxed_in": "r²SCAN", "starting_structure": "a calculated one from the Alexandria database"}, "ground_state": {"method": "r²SCAN", "program": "dft", "energy_above_hull_meV_per_atom": 74, "magnetic_order": "none"}, "notes_on_the_results": {"notes": ["The line at 99 cm⁻¹ is 75% as strong as the strongest, so the calculation's error could make them change places.", "With a least direct gap of only 2.34 eV in r²SCAN, the Raman strengths are rough, and in our test a gap of 1.2 eV gave ZnO the wrong strongest line. They grow fast as a gap narrows, so any error in the gap shows in them, and a laser of 2.33 eV that is near the real gap, or above it, gives other strengths, by resonance.", "Polar modes are given at their transverse frequencies, with only the Raman area that is scattered within about 15 cm⁻¹ of those. Their longitudinal and oblique waves scatter at other frequencies, up to 848 cm⁻¹, and are left out of the lines, the total and the shares.", "The remaining notes are on the crystal's structure and ground state.", "The crystal lies 74 meV per atom above another structure of this formula, a measured one (COD 1525454) in space group P2_1/c."]}, "run_times": {"this_property": ["r²SCAN DFPT Γ-point phonons, permittivity and Born charges with their ground state (6 atoms, 200 k-points, further k-points of its own for the field's response): 45 s on 4 vCPUs (Intel Xeon).", "r²SCAN DFPT Raman tensors and χ⁽²⁾ with their ground state (6 atoms, 6×6×6 k-mesh, 9×9×9 k-mesh for the density and further k-points of its own for the field's response): 59 s on 16 vCPUs (Intel Xeon).", "Together these used 19 vCPU-minutes."]}}